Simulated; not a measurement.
{"formula": "Ti3NbN", "space_group": "Pm-3m", "property": "electric field gradients and quadrupole couplings", "method": {"name": "r²SCAN", "program": "dft", "known_error": "In our tests on 74 crystals, 83 quadrupole couplings of various elements lay typically 10% from the measured ones, and within 25% four times in five, though small ones can be far off."}, "notes": ["The gradients are for atoms at rest. Vzz is the tensor's principal value of largest size. A coupling is the size of eQVzz/h, for the isotope's tabulated quadrupole moment Q (Stone, IAEA, INDC(NDS)-0833, 2021)."], "structure": {"cell": {"a": 4.168}, "sites": [["Ti", "3c", 0, 0.5, 0.5], ["Nb", "1a", 0, 0, 0], ["N", "1b", 0.5, 0.5, 0.5]], "relaxed_in": "r²SCAN", "starting_structure": "a calculated one from the Open Quantum Materials Database"}, "values": {"sites": {"Ti": {"Vzz_1e21_V_per_m2": -6.39, "asymmetry": 0.0, "Vzz_axis": "along ⟨100⟩ (towards a neighbouring N)", "isotope": "49Ti", "quadrupole_coupling_size_MHz": 38.2, "highest_NQR_line_MHz": 8.18}, "Nb": {"Vzz_1e21_V_per_m2": 0.0}, "N": {"Vzz_1e21_V_per_m2": 0.0}}}, "ground_state": {"method": "r²SCAN", "program": "dft", "energy_above_hull_meV_per_atom": 67, "magnetic_order": "none"}, "notes_on_the_results": {"notes": ["Among the atoms of Ti, Vzz lies along 3 different directions."]}, "run_times": {"this_property": ["r²SCAN single point with electric field gradients, 2 runs (5 atoms): 7 s (2,916 k-points) and 11 s (5,488 k-points) on 4 vCPUs (AMD EPYC)."]}}